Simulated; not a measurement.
{"formula": "SrNiC2", "space_group": "Amm2", "property": "Seebeck coefficient against doping and temperature", "of": {"carriers": "electrons"}, "method": {"name": "Boltzmann equation at a constant relaxation time, on HSE06's bands with spin–orbit coupling, as our own script fitted them to its levels and r²SCAN's", "program": "The DFT code and BoltzTraP2 26.3.1", "known_error": "In our tests on five undoped semimetals at 300 K, it had the wrong sign in two, and missed the measured coefficients by 8 to 79 μV/K, while it gave another, Fe₂VAl, a false gap of about 1 eV. In later tests with the DFT code on ScAs and WSi₂, whose bands overlap by over 1 eV, it had the right signs, and missed their small coefficients by up to 7 μV/K. In our tests on 16 doped crystals with gaps under 1 eV in r²SCAN, it missed 66 measured coefficients by 20 μV/K in the median, and nine in ten by under 70."}, "notes": ["BoltzTraP2 interpolated the bands from 394 k-points that symmetry leaves distinct, and misses further points near the edges by about 1 meV.", "The undoped values hang on the gap, and the coefficient above all on the assumption that electrons and holes have the same relaxation time. At 300 K they hold only for a perfect crystal, since a real one's defects can outnumber so few carriers.", "Each mass is that of one parabolic band with as many electrons and the same conductivity or Seebeck coefficient. Those are of the electrons alone, and count the undoped crystal's own among them.", "The values without an axis are for grains of all orientations side by side.", "While one sign of carrier conducts, the coefficient depends on how the relaxation time changes with energy, and not on its length. The second set of values has scattering in proportion to the density of states, which in doped crystals missed measurements by more, nearly always falling short, and sometimes had the wrong sign.", "The highest power factor is sought among the dopings of 10¹⁷ to 10²¹ per cm³ that give the coefficient the carriers' own sign, and leave the Fermi level within 0.5 eV of the gap.", "Doping only moves the Fermi level in the static crystal's bands, which is crude at 10²¹ per cm³. Phonon drag and polarons are left out, and whether the crystal can be so doped or so heated isn't calculated.", "The remaining notes are on the crystal's structure and ground state.", "In an intermetallic compound, boride, carbide or silicide of a transition metal, the gap in r²SCAN can be too wide as well as too narrow."], "structure": {"cell": {"a": 4.01, "b": 4.573, "c": 6.119}, "sites": [["Sr", "2a", 0, 0, 0], ["Ni", "2b", 0.5, 0, 0.3805], ["C", "4e", 0.5, 0.1452, 0.6871]], "relaxed_in": "r²SCAN", "starting_structure": "a calculated one from the Alexandria database"}, "values": {"net_doping_per_cm3": [1e+18, 1e+19, 1e+20, 1e+21], "seebeck_coefficient_microvolt_per_K": {"300 K": [-559, -362, -177, -60], "600 K": [-304, -451, -266, -106], "900 K": [-12, -223, -312, -140]}, "seebeck_coefficient_with_scattering_by_density_of_states_microvolt_per_K": {"300 K": [-505, -309, -130, -35], "600 K": [-44, -382, -209, -74], "900 K": [124, -58, -252, -106]}, "seebeck_coefficient_by_axis_microvolt_per_K": {"a": {"300 K": [-560, -363, -178, -61], "600 K": [-545, -460, -269, -109], "900 K": [-367, -425, -322, -145]}, "b": {"300 K": [-566, -369, -185, -67], "600 K": [-261, -462, -279, -115], "900 K": [27, -198, -323, -148]}, "c": {"300 K": [-545, -348, -161, -32], "600 K": [43, -404, -233, -66], "900 K": [288, 105, -252, -95]}}, "conductivity_over_relaxation_time_1e18_per_ohm_m_s": {"300 K": [0.031, 0.3, 3.0, 28], "600 K": [0.054, 0.3, 2.9, 27], "900 K": [0.46, 0.53, 2.8, 26]}, "conductivity_over_relaxation_time_by_axis_1e18_per_ohm_m_s": {"a": {"300 K": [0.048, 0.48, 4.7, 45], "600 K": [0.068, 0.47, 4.6, 44], "900 K": [0.44, 0.68, 4.5, 44]}, "b": {"300 K": [0.025, 0.26, 2.6, 28], "600 K": [0.051, 0.27, 2.7, 28], "900 K": [0.49, 0.54, 2.8, 28]}, "c": {"300 K": [0.018, 0.18, 1.7, 10], "600 K": [0.041, 0.15, 1.4, 9.4], "900 K": [0.46, 0.38, 1.2, 8.3]}}, "undoped_seebeck_coefficient_microvolt_per_K": {"300 K": 85, "600 K": 32, "900 K": 16}, "undoped_seebeck_coefficient_with_scattering_by_density_of_states_microvolt_per_K": {"300 K": 516, "600 K": 247, "900 K": 142}, "undoped_seebeck_coefficient_by_axis_microvolt_per_K": {"a": {"300 K": -608, "600 K": -417, "900 K": -353}, "b": {"300 K": 202, "600 K": 93, "900 K": 55}, "c": {"300 K": 528, "600 K": 348, "900 K": 303}}, "undoped_conductivity_over_relaxation_time_1e18_per_ohm_m_s": {"300 K": 0.00011, "600 K": 0.046, "900 K": 0.46}, "undoped_conductivity_over_relaxation_time_by_axis_1e18_per_ohm_m_s": {"a": {"300 K": 0.0001, "600 K": 0.042, "900 K": 0.42}, "b": {"300 K": 0.00011, "600 K": 0.047, "900 K": 0.49}, "c": {"300 K": 0.00013, "600 K": 0.05, "900 K": 0.48}}, "undoped_carriers_of_each_sign_per_cm3": {"300 K": 1600000000000000.0, "600 K": 7.1e+17, "900 K": 7.6e+18}, "fermi_level_above_the_conduction_band_bottom_eV": {"300 K": [-0.1, -0.04, 0.03, 0.19], "600 K": [-0.25, -0.14, -0.01, 0.18], "900 K": [-0.28, -0.24, -0.08, 0.16]}, "conductivity_mass_in_electron_masses": {"300 K": [0.92, 0.92, 0.93, 1.0], "600 K": [0.96, 0.96, 0.97, 1.0], "900 K": [1.0, 1.0, 1.0, 1.1]}, "seebeck_mass_in_electron_masses": {"300 K": [1.7, 1.7, 1.7, 2.0], "600 K": [1.8, 1.8, 1.8, 1.9], "900 K": [1.8, 1.8, 1.8, 1.9]}, "highest_power_factor_over_relaxation_time_1e10_W_per_m_K2_s": {"300 K": 10, "600 K": 31, "900 K": 52}, "doping_at_that_power_factor_per_cm3": {"300 K": 3e+20, "600 K": 7e+20, "900 K": 9e+20}, "seebeck_coefficient_at_that_power_factor_microvolt_per_K": {"300 K": -105, "600 K": -129, "900 K": -149}, "gap_of_these_bands_eV": 0.51}, "ground_state": {"method": "r²SCAN", "program": "dft", "energy_above_hull_meV_per_atom": 0, "magnetic_order": "none"}, "notes_on_the_results": {"notes": ["The bands are r²SCAN's, corrected by a fit to HSE06's own levels at 107 k-points. Near the edges the fit misses a point that is left out of it by about 5 meV, on average.", "The bands have a gap of 0.51 eV, against a gap of 0.13 eV in r²SCAN with spin–orbit coupling.", "Within 0.3 eV of their bottom, the conduction bands have minima at the zone-boundary point k = (0.5, 0.5, 0.5) (2 valleys). Here k is in the reciprocal axes of the conventional cell. Valleys with a barrier of under 15 meV between them count as one.", "The undoped crystal's own electrons and holes change the coefficient by 10 μV/K or more up to 10¹⁸ per cm³ at 600 K and up to 10¹⁹ at 900 K, and the second set's often at heavier doping and lower temperature too. Those values hang on the gap, and on giving electrons and holes the same relaxation time."]}, "run_times": {"this_property": ["r²SCAN+SOC single point with band energies, 2 runs (4 atoms, 384 k-points): 11 s (bands at 123 k-points) and 11 s (bands at 231 k-points) on 16 vCPUs (AMD EPYC).", "r²SCAN+SOC single point with band energies, 4 runs (4 atoms, 384 k-points): from 15 s (bands at 20 k-points) to 24 s (bands at 39 k-points) on 4 vCPUs, summing to 77 s.", "Gaussian-process model of a hybrid's correction to the bands, 4 runs: 2 s each on 4 vCPUs (AMD EPYC), summing to 8 s.", "HSE06+SOC single point with band energies, 3 runs (4 atoms, 180 k-points, light settings): from 31 s (bands at 20 k-points) to 38 s (bands at 28 k-points) on 16 vCPUs (AMD EPYC), summing to 1.7 min.", "BoltzTraP2, band interpolation and Boltzmann transport (4 atoms, 6 bands, 394 irreducible k-points): 10 s on 4 vCPUs (AMD EPYC).", "BoltzTraP2, band interpolation and search for valleys (4 atoms, 6 bands, 394 irreducible k-points): 7 s on 4 vCPUs (AMD EPYC).", "Together these used 40 vCPU-minutes."]}}